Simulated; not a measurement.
{"formula": "K3Sc3PaS8", "space_group": "R-3m", "property": "Bader charges", "method": {"name": "r²SCAN+rVV10, with Bader's analysis of the density", "program": "our DFT code", "known_error": "In our tests on over 100 crystals, our DFT code's and VASP's mean charges of an element differed by 0.01 e in the median, and by about 0.3 e at most, in perchlorates, where our DFT code's match a calculation with all the electrons."}, "notes": ["Sites are numbered by element in the order of the structure's list, and are given only where an element's atoms differ by 0.05 e or more.", "A Bader charge is not an oxidation state: in a salt it's usually smaller, and in an alloy it also counts how the atoms share the space.", "Our own script averages the atoms' charges, and gives any maximum of the density on a bond between two like atoms of a non-metal or metalloid to those atoms.", "The values leave out spin–orbit coupling.", "The remaining notes are on the crystal's structure and ground state.", "Few compounds of Pa have been made, so a missing competing phase is likelier than usual.", "A partly filled 5f shell has several states in r²SCAN, and a calculation can end in one that is up to 0.1 eV per atom above the lowest, with another gap and another ranking of the magnetic orders.", "r²SCAN puts the filled 5f levels of protactinium too high and the empty ones too low, so the real gap may be much wider than r²SCAN's.", "With spin–orbit coupling a gap in r²SCAN+rVV10 is usually too narrow, so it needn't be nearer the real one than the gap without.", "r²SCAN+rVV10 can choose the wrong magnetic order, or give one to a crystal that really has none."], "caution": "The crystal's structure or ground state is in some doubt; see the notes after the results.", "values": {"mean_charges_e": {"K": 0.81, "Sc": 1.89, "Pa": 2.22, "S": -1.29}, "charges_of_unlike_sites_e": {"S1": -1.35, "S2": -1.27}, "mean_basin_volumes_Å3": {"K": 21.0, "Sc": 10.3, "Pa": 19.6, "S": 31.9}}, "structure": {"cell": {"a": 7.677, "c": 21.94}, "sites": [["K", "9d", 0.5, 0, 0.5], ["Sc", "9e", 0.5, 0, 0], ["Pa", "3a", 0, 0, 0], ["S", "6c", 0, 0, 0.2694], ["S", "18h", 0.1603, 0.8397, 0.601]], "relaxed_in": "r²SCAN+rVV10", "starting_structure": "a calculated one from the Alexandria database"}, "ground_state": {"method": "r²SCAN+rVV10", "program": "our DFT code", "energy_above_hull_meV_per_atom": 21, "magnetic_order": "ferromagnetic", "kind_of_order_is_decided_in_this_method": false}, "notes_on_the_results": {"notes": ["The remaining notes are on the crystal's structure and ground state.", "The ground state's moments on protactinium are the spins alone, without the orbital moments that spin–orbit coupling brings. The real moments on protactinium, and their order, may be quite different, or they may vanish.", "The magnetic order is undecided, since the lowest states are too close to rank with confidence. The spins lie 7.7 Å or more apart and hardly couple, so they would be paramagnetic at all but the lowest temperatures.", "The gap depends on the order: in r²SCAN+rVV10 and on the same k-points, another state, with opposed spins and no net moment, has a gap that is 0.07 eV wider."]}, "run_times": {"this_property": ["Our DFT code, r²SCAN+rVV10 single point with Bader charges (15 atoms, 128 k-points, spin-polarised): 58 s on 16 vCPUs (Intel Xeon)."]}}